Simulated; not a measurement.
{"formula": "Mg2ScTaN4", "space_group": "P2/m", "property": "electronic permittivity and Born charges", "method": {"name": "HSE06 perturbation theory, with the ions held, on the structure from r²SCAN", "program": "dft", "known_error": "In our tests of HSE06 on 19 crystals without moments, the electronic permittivity was typically 2% from the measured one, and at worst 35% too low."}, "notes": ["The indices and the reflectance, at normal incidence, hold well below the gap and above the vibrations, and the polarisability is by Clausius and Mossotti's relation. A single permittivity is a mean over directions, and the single index and the reflectance follow from the mean electronic permittivity. The principal indices are listed lowest first, and the birefringence is their spread.", "Tensors have x along a and y in the plane of a and b, and a Born tensor is that of the atom at its site's listed position, with a row for each direction of the field. An element's sites are numbered in the structure's order.", "The values leave out spin–orbit coupling."], "caution": "Some of these results are doubtful; see the notes after them.", "values": {"electronic_permittivity": 7.23, "refractive_index": 2.69, "principal_refractive_indices": [2.422, 2.786, 2.842], "birefringence": 0.42, "reflectance_below_the_gap": 0.21, "electronic_polarisability_Å3_per_formula_unit": 13.8, "electronic_permittivity_tensor": [[6.24, 0, -0.75], [0, 8.07, 0], [-0.75, 0, 7.39]], "born_charges_e": [{"site": "Mg1", "mean": 2.52, "tensor": [[2.99, 0, 0.19], [0, 1.92, 0], [0.22, 0, 2.64]]}, {"site": "Mg2", "mean": 2.05, "tensor": [[2.89, 0, 0.59], [0, 1.89, 0], [0.32, 0, 1.37]]}, {"site": "Sc", "mean": 3.56, "tensor": [[1.84, 0, -0.84], [0, 3.88, 0], [-0.24, 0, 4.95]]}, {"site": "Ta", "mean": 6.68, "tensor": [[5.15, 0, -1.31], [0, 8.68, 0], [-1.72, 0, 6.21]]}, {"site": "N1", "mean": -3.54, "tensor": [[-3.51, 0, 0.85], [0, -3.24, 0], [0.81, 0, -3.89]]}, {"site": "N2", "mean": -3.86, "tensor": [[-2.93, 0, -0.16], [0, -4.95, 0], [-0.1, 0, -3.7]]}]}, "structure": {"cell": {"a": 5.36, "b": 3.119, "c": 5.409, "beta": 109.32}, "sites": [["Mg", "1a", 0, 0, 0], ["Mg", "1f", 0, 0.5, 0.5], ["Sc", "1e", 0.5, 0.5, 0], ["Ta", "1g", 0.5, 0, 0.5], ["N", "2m", 0.265, 0, 0.7409], ["N", "2n", 0.2662, 0.5, 0.2662]], "relaxed_in": "r²SCAN", "starting_structure": "a calculated one from the Alexandria database"}, "ground_state": {"method": "r²SCAN", "program": "dft", "energy_above_hull_meV_per_atom": 24, "magnetic_order": "none"}, "notes_on_the_results": {"notes": ["Those differ slightly, which adds to the error of any difference between the runs, and can by itself fail a check.", "The field's k-mesh was a little too coarse. So HSE06's response is corrected by two thirds of the change that r²SCAN shows from that mesh to a converged one, since HSE06's electronic permittivity changed by about that share in our tests. Uncorrected, the mean electronic permittivity is 7.08.", "Where the gap without exact exchange is narrow or closed, as it is here, HSE06's electronic permittivity can be far off.", "The structure's stability wasn't tested in HSE06. In r²SCAN a vibration at Γ is imaginary, at 115i cm⁻¹.", "The remaining notes are on the crystal's structure and ground state.", "At its size, the gap in r²SCAN is typically 20 to 40% too narrow, by our tests, and can be under half the real one."]}, "run_times": {"this_property": ["HSE06 single point (8 atoms, 96 k-points): 15 s on 16 vCPUs (Intel Xeon).", "HSE06 DFPT permittivity and Born charges with their ground state (8 atoms, 96 k-points): 4.0 min on 16 vCPUs (AMD EPYC).", "r²SCAN DFPT permittivity and Born charges with their ground state (8 atoms, 96 k-points): 36 s on 16 vCPUs (Intel Xeon).", "r²SCAN DFPT permittivity and Born charges with their ground state (8 atoms, 420 k-points, further k-points of its own for the field's response): 69 s on 16 vCPUs (AMD EPYC).", "Together these used 96 vCPU-minutes."]}}